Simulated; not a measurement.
{"formula": "CaMnAmTiO6", "space_group": "Pc", "property": "magnetic ground state among collinear orders", "method": {"name": "r²SCAN+U (U = 1.7 eV on Mn and 1.4 eV on Ti)", "program": "dft", "known_error": "On oxides and halides with a U in our tests, it told rightly whether a magnet has a net moment or is an antiferromagnet in 158 of 184, missed measured ordered moments by 0.3 μB on average, and gave an order to 10 of 11 that really have none."}, "notes": ["The moments are spins alone, and a site's is that within a sphere whose radius is about 0.4 of its atom's shortest bond.", "A label such as O3 counts that element's sites, in the structure's order.", "The values with spin–orbit coupling rest on a further run, with no atom moved and the spins started along c. All the others leave it out.", "Nearly all the compounds of Am from which the hull is built are copies of like elements' compounds, so a missing competing phase is likelier than usual.", "A partly filled 5f shell has several states in r²SCAN, and a calculation can end in one that is up to 0.1 eV per atom above the lowest, with another gap and another ranking of the magnetic orders. In our tests against measurement, r²SCAN bound trivalent americium too weakly, by about 0.8 eV for each Am atom, and tetravalent by 0.4. So it can make americium divalent where it really isn't.", "The moments on americium are the spins alone, without the orbital moment. In trivalent americium, the usual kind, the orbital moment cancels the spin, so americium may really have no moment.", "r²SCAN puts the filled 5f levels of americium too high and the empty ones too low, so the real gap may be much wider than r²SCAN's, as it was by 1.5 to 2 eV in our tests of three dioxides.", "With spin–orbit coupling a gap in r²SCAN+U is usually too narrow, so it needn't be nearer the real one than the gap without."], "caution": "Some of these results are doubtful; see the notes after them.", "values": {"magnetic_order": "ferrimagnetic", "kind_of_order_is_decided_in_this_method": false, "net_moment_μB_per_formula_unit": 2.0, "magnetisation_T": 0.2, "site_moments_μB": {"Mn": -3.26, "Am": 5.37, "O3": -0.06, "O4": -0.04, "O6": -0.05}, "with_spin_orbit": {"sizes_of_spin_moments_μB": {"Mn": 3.26, "Am": 5.18}, "net_spin_moment_μB_per_formula_unit": 1.82}, "without_it_on_the_same_k_points": {"sizes_of_spin_moments_μB": {"Mn": 3.26, "Am": 5.37}, "net_spin_moment_μB_per_formula_unit": 2.0}, "list_of_orders": [{"order": "the ground state's order (spins opposed in all of the Am–Mn pairs at 3.18 Å, all at 3.33 Å, all at 3.59 Å, none of the Am–Am pairs at 5.15 Å and none at 5.19 Å)", "energy_meV_per_magnetic_atom": -15.7}, {"order": "spins opposed in all of the Am–Mn pairs at 3.18 Å, all at 3.33 Å, none at 3.59 Å, none of the Am–Am pairs at 5.15 Å and none at 5.19 Å", "energy_meV_per_magnetic_atom": -14.7}, {"order": "spins opposed in all of the Am–Mn pairs at 3.18 Å, half at 3.33 Å, none at 3.59 Å, all of the Am–Am pairs at 5.15 Å and none at 5.19 Å", "energy_meV_per_magnetic_atom": -10.2}, {"order": "spins opposed in all of the Am–Mn pairs at 3.18 Å, none at 3.33 Å, all at 3.59 Å, all of the Am–Am pairs at 5.15 Å and all at 5.19 Å", "energy_meV_per_magnetic_atom": -4.9}, {"order": "parallel spins", "energy_meV_per_magnetic_atom": 0}]}, "structure": {"cell": {"a": 5.443, "b": 5.619, "c": 9.247, "beta": 125.53}, "sites": [["Ca", "2a", 0, 0.1984, 0], ["Mn", "2a", 0.2581, 0.2478, 0.7504], ["Am", "2a", 0.5135, 0.3004, 0.5008], ["Ti", "2a", 0.7572, 0.2464, 0.2482], ["O", "2a", 0.0908, 0.2242, 0.505], ["O", "2a", 0.422, 0.2692, 0.9944], ["O", "2a", 0.5024, 0.0667, 0.2919], ["O", "2a", 0.5998, 0.4535, 0.7875], ["O", "2a", 0.9085, 0.0461, 0.7102], ["O", "2a", 1.0046, 0.4385, 0.2087]], "relaxed_in": "r²SCAN+U (U = 1.7 eV on Mn and 1.4 eV on Ti)", "starting_structure": "a guess, made by putting other elements into another crystal's structure, with its cell estimated from like compounds, by learned potentials and a fit to DFT's volumes"}, "ground_state": {"method": "r²SCAN+U", "program": "dft", "energy_above_hull_meV_per_atom": 32}, "notes_on_the_results": {"notes": ["By their coarse meshes of k-points, the list's energies can be several meV off.", "The magnetic order is undecided, since the lowest states are too close to rank with confidence. One of them has opposed spins and no net moment, and the values are for another. Spins are opposed in all of the Am–Mn pairs at 3.16 Å and in all at 3.31 Å. The pairs that O bridges at over 140° are Am–O–Am at 5.14 Å (159°) and 5.18 Å (158°), all parallel.", "This is the lowest state found from 18 collinear starts. The list's distances and energies, per Mn or Am atom, are from rougher runs with fewer k-points, on the structure relaxed from parallel spins. With the two compared states relaxed and with the full k-points, this state lies 17.3 meV per Mn or Am atom below parallel spins. The gap depends on the order: in r²SCAN+U and on the same k-points, another state, with opposed spins and no net moment, has a gap that is 0.35 eV wider. The list leaves out further states, from −9.8 up.", "The electrons with a U may settle in several states, and this is the lowest that a search found in this cell."]}}